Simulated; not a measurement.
{"property": "energy of a planar fault", "host": "AlN", "host_structure": "wurtzite", "fault": "inversion domain boundary of the type IDB* on (1 1 -2 0)", "series": ["The inversion domain boundary of the type IDB* on (1 1 -2 0) in wurtzite crystals", "Planar faults in wurtzite AlN"], "definition": "The energy is the excess over the perfect crystal, for each unit of the fault's area. The two elements change places across the boundary, and one side is shifted by c/2, so that as built no like atoms bond.", "method": "r²SCAN, with plane waves and PAW, in a periodic cell of 152 atoms with no vacuum, and two boundaries in its 59 Å. The learned potential PET-MAD relaxed 4 shaken starts, and 4 in cells doubled in the plane. r²SCAN relaxed the ideal structure, the potential's lowest and a shake of the best, with the atoms and the cell's third vector free. No atom was added or removed. The plane waves faded out smoothly about a cutoff of 510 eV, with Gaussian smearing of 0.01 eV, and energies are taken to zero width. It was relaxed on 6×5×1 k-points, and its energy is on 9×9×1. The DFT code's search for lower electronic states ran on each final structure, and included magnetic ones. HSE06, PBEsol and LDA repeated it as single points on r²SCAN's structures, at 480, 480 and 480 eV. The structures were scaled by 1.002 for PBEsol and 0.994 for LDA, which brings the pure host to that functional's own volume. HSE06 took the coarser mesh, and its energies add r²SCAN's change from that to the finer one. TASK gave band edges alone. There is no spin–orbit coupling, and no vibration or temperature. Neighbours are listed out to 2.30 Å, or to 1.22 times the nearest one's distance if that is more.", "known_errors": "Boundaries of this sort haven't been checked against measurements. Cells half as long again moved 14 faults' energies by 1.2 mJ/m² (0.5%) on average, and at most by 9 (2.5%). A search with about three times the starts changed none of 19 boundaries drawn at random.", "fault_energy_mJ_per_m2": {"r2SCAN": 285, "HSE06": 282, "PBEsol": 293, "LDA": 308}, "agreement": "The methods agree on the sign. They span 26, or 9% of their mean size.", "band_edges": {"about": "These are one-electron levels of the repeated cell, with no exciton. Each shift is from the perfect crystal's edge, aligned by the atoms' potentials midway between faults, and a narrowing over the gap means that the bands overlap. r²SCAN looked for the edges at the crystal's valleys and along lines of the plane's zone, and the other functionals took its best k-points, which are in the cell's first two reciprocal vectors. A share is a level's within 4 Å of a fault's middle, where 32% of the atoms lie. A level that the fault binds weakly or repels depends on the faults' spacing. A shift away from the gap comes from the repetition, and a lone fault has none. Against 12 measured falls of an exciton's energy at stacking faults, HSE06's narrowing had a median error of 23% (0.03 eV). It was within 15% for six of seven faults in 4H-SiC and 78% too large for the (4,1) fault, and 31 to 52% too small in GaN, ZnO and GaAs. Other boundaries' levels weren't checked. Cells half as long again moved five narrowings by 0.02 eV (14%) on average, and more than doubled 3C-SiC's, which is polar.", "HSE06": {"perfect_gap_eV": 5.596, "narrowing_eV": 0.099, "last_filled_level": {"shift_eV": 0.091, "share_near_a_fault": 0.92, "k_in_the_plane": [0.0, 0.0]}, "first_empty_level": {"shift_eV": -0.007, "share_near_a_fault": 0.33, "k_in_the_plane": [0.0, 0.0]}}, "r2SCAN": {"perfect_gap_eV": 4.906, "narrowing_eV": 0.103, "last_filled_level": {"shift_eV": 0.095, "share_near_a_fault": 0.92, "k_in_the_plane": [0.0, 0.0]}, "first_empty_level": {"shift_eV": -0.008, "share_near_a_fault": 0.33, "k_in_the_plane": [0.0, 0.0]}}, "TASK": {"perfect_gap_eV": 5.904, "narrowing_eV": 0.099, "last_filled_level": {"shift_eV": 0.094, "share_near_a_fault": 0.92, "k_in_the_plane": [0.0, 0.0]}, "first_empty_level": {"shift_eV": -0.005, "share_near_a_fault": 0.33, "k_in_the_plane": [0.0, 0.0]}}, "agreement_on_the_narrowing": "The methods agree on the sign. They span 0.004, or 4% of their mean size."}, "at_the_fault_r2SCAN": {"energy_for_each_cell_of_the_plane_meV": 475.8, "area_of_that_cell_ang2": 26.8, "on_the_coarser_mesh_mJ_per_m2": 285, "expansion_along_the_normal_ang": 0.035, "nearest_inequivalent_atoms": [{"element": "N", "height_ang": -5.46, "neighbours_ang": "3 Al at 1.888, 1 Al at 1.900", "bader_charge_e": -2.5}, {"element": "Al", "height_ang": -5.45, "neighbours_ang": "3 N at 1.888, 1 N at 1.900", "bader_charge_e": 2.5}, {"element": "Al", "height_ang": -3.9, "neighbours_ang": "3 N at 1.889, 1 N at 1.900", "bader_charge_e": 2.5}, {"element": "N", "height_ang": -3.9, "neighbours_ang": "3 Al at 1.889, 1 Al at 1.900", "bader_charge_e": -2.5}, {"element": "N", "height_ang": -2.35, "neighbours_ang": "1 Al at 1.877, 1 Al at 1.885, 2 Al at 1.893", "bader_charge_e": -2.5}, {"element": "Al", "height_ang": -2.34, "neighbours_ang": "1 N at 1.872, 1 N at 1.885, 2 N at 1.893", "bader_charge_e": 2.5}, {"element": "Al", "height_ang": -0.82, "neighbours_ang": "1 N at 1.856, 1 N at 1.877, 1 N at 1.884, 1 N at 1.916", "bader_charge_e": 2.5}, {"element": "N", "height_ang": -0.82, "neighbours_ang": "1 Al at 1.856, 1 Al at 1.872, 1 Al at 1.884, 1 Al at 1.916", "bader_charge_e": -2.5}]}, "starts_on_the_coarser_mesh_r2SCAN": [{"start": "the ideal structure", "atoms": 152, "energy_mJ_per_m2": 284, "sideways_move_from_the_ideal_ang": 0.11, "ended": "as the one given"}, {"start": "the potential's lowest", "atoms": 152, "energy_mJ_per_m2": 284, "sideways_move_from_the_ideal_ang": 0.1}, {"start": "the potential's lowest", "atoms": 152, "energy_mJ_per_m2": 402, "sideways_move_from_the_ideal_ang": 0.12}, {"start": "a shake of the best", "atoms": 152, "energy_mJ_per_m2": 284, "sideways_move_from_the_ideal_ang": 0.1}], "perfect_crystal_r2SCAN": {"space_group": "P6_3mc (186)", "unstrained_cell_to_which_the_indices_refer": {"a_ang": 3.107, "b_ang": 3.107, "c_ang": 4.979, "alpha": 90.0, "beta": 90.0, "gamma": 120.0}, "bulk_modulus_at_fixed_shape_and_sites_GPa": 211, "unstrained_gap_eV": 4.91, "atoms": [{"element": "Al", "neighbours_ang": "3 N at 1.888, 1 N at 1.900", "bader_charge_e": 2.5}, {"element": "N", "neighbours_ang": "3 Al at 1.888, 1 Al at 1.900", "bader_charge_e": -2.5}]}, "structure_r2SCAN": {"space_group": "Pnma (62)", "cell_ang": [[4.979, 0.0, 0.0], [0.0, 5.382, 0.0], [0.0, 0.0, 59.106]], "atoms_ang": ["Al -0.042 0.897 0.740", "Al 2.448 4.485 0.740", "N 3.037 0.897 0.741", "N 0.548 4.485 0.741", "Al -0.042 3.588 2.294", "Al 2.448 1.794 2.294", "N 3.037 3.588 2.294", "N 0.548 1.794 2.294", "Al -0.042 0.897 3.847", "Al 2.448 4.485 3.847", "N 3.037 0.897 3.848", "N 0.548 4.485 3.848", "Al -0.042 3.588 5.401", "Al 2.448 1.794 5.401", "N 3.037 3.588 5.401", "N 0.548 1.794 5.401", "Al -0.042 0.897 6.954", "Al 2.448 4.485 6.954", "N 3.037 0.897 6.955", "N 0.548 4.485 6.955", "Al -0.041 3.588 8.509", "Al 2.448 1.794 8.509", "N 3.037 3.588 8.508", "N 0.548 1.794 8.508", "Al -0.042 0.896 10.060", "Al 2.448 4.485 10.060", "N 3.037 0.898 10.063", "N 0.548 4.484 10.063", "Al -0.045 3.585 11.619", "Al 2.445 1.796 11.619", "N 3.041 3.584 11.614", "N 0.552 1.797 11.614", "Al -0.032 0.876 13.142", "Al 2.457 4.505 13.142", "N 3.031 0.889 13.147", "N 0.542 4.493 13.147", "N 2.560 3.580 14.780", "N 0.071 1.802 14.780", "Al 0.645 3.567 14.785", "Al 3.134 1.815 14.785", "N 2.550 0.894 16.313", "N 0.060 4.488 16.313", "Al 0.657 0.894 16.308", "Al 3.146 4.487 16.308", "N 2.554 3.588 17.864", "N 0.064 1.793 17.864", "Al 0.654 3.587 17.867", "Al 3.143 1.794 17.867", "N 2.554 0.897 19.419", "N 0.064 4.485 19.419", "Al 0.654 0.897 19.418", "Al 3.143 4.484 19.418", "N 2.554 3.588 20.972", "N 0.065 1.794 20.972", "Al 0.654 3.588 20.972", "Al 3.144 1.794 20.972", "N 2.554 0.897 22.526", "N 0.065 4.485 22.526", "Al 0.654 0.897 22.525", "Al 3.144 4.485 22.525", "N 2.554 3.588 24.079", "N 0.065 1.794 24.079", "Al 0.654 3.588 24.079", "Al 3.144 1.794 24.079", "N 2.554 0.897 25.633", "N 0.065 4.485 25.633", "Al 0.654 0.897 25.633", "Al 3.143 4.485 25.633", "N 2.554 3.588 27.186", "N 0.065 1.794 27.186", "Al 0.654 3.588 27.186", "Al 3.144 1.794 27.186", "N 2.554 0.897 28.740", "N 0.065 4.485 28.740", "Al 0.654 0.897 28.740", "Al 3.143 4.485 28.740", "N 2.554 3.588 30.293", "N 0.065 1.794 30.293", "Al 0.654 3.588 30.293", "Al 3.144 1.794 30.293", "N 2.554 0.897 31.847", "N 0.065 4.485 31.847", "Al 0.654 0.897 31.847", "Al 3.143 4.485 31.847", "N 2.554 3.588 33.401", "N 0.065 1.794 33.401", "Al 0.654 3.588 33.400", "Al 3.144 1.794 33.400", "N 2.554 0.897 34.954", "N 0.065 4.485 34.954", "Al 0.654 0.897 34.954", "Al 3.144 4.485 34.954", "N 2.554 3.588 36.508", "N 0.065 1.794 36.508", "Al 0.654 3.588 36.507", "Al 3.144 1.794 36.507", "N 2.554 0.897 38.061", "N 0.064 4.485 38.061", "Al 0.654 0.897 38.062", "Al 3.143 4.484 38.062", "N 2.554 3.588 39.615", "N 0.064 1.793 39.615", "Al 0.654 3.587 39.613", "Al 3.143 1.794 39.613", "N 2.550 0.894 41.167", "N 0.060 4.488 41.167", "Al 0.657 0.894 41.172", "Al 3.146 4.487 41.172", "N 2.560 3.580 42.700", "N 0.071 1.802 42.700", "Al 0.645 3.567 42.695", "Al 3.134 1.815 42.695", "Al -0.032 0.876 44.338", "Al 2.457 4.505 44.338", "N 3.031 0.889 44.332", "N 0.542 4.493 44.332", "Al -0.045 3.585 45.861", "Al 2.445 1.796 45.861", "N 3.041 3.584 45.866", "N 0.552 1.797 45.866", "Al -0.042 0.896 47.419", "Al 2.448 4.485 47.419", "N 3.037 0.898 47.417", "N 0.548 4.484 47.417", "Al -0.041 3.588 48.971", "Al 2.448 1.794 48.971", "N 3.037 3.588 48.972", "N 0.548 1.794 48.972", "Al -0.042 0.897 50.525", "Al 2.448 4.485 50.525", "N 3.037 0.897 50.525", "N 0.548 4.485 50.525", "Al -0.042 3.588 52.078", "Al 2.448 1.794 52.078", "N 3.037 3.588 52.079", "N 0.548 1.794 52.079", "Al -0.042 0.897 53.632", "Al 2.448 4.485 53.632", "N 3.037 0.897 53.632", "N 0.548 4.485 53.632", "Al -0.042 3.588 55.185", "Al 2.448 1.794 55.185", "N 3.037 3.588 55.186", "N 0.548 1.794 55.186", "Al -0.042 0.897 56.739", "Al 2.448 4.485 56.739", "N 3.037 0.897 56.739", "N 0.548 4.485 56.739", "Al -0.042 3.588 58.293", "Al 2.448 1.794 58.293", "N 3.037 3.588 58.293", "N 0.548 1.794 58.293"]}, "run_times": ["r²SCAN relaxation of the perfect crystal, in the DFT code (4 atoms): 10 s on 8 vCPUs (AMD EPYC).", "a search of a boundary's structures on the learned potential PET-MAD (152 atoms): 117 s on 16 vCPUs (AMD EPYC).", "r²SCAN relaxation of a fault, with single points of it and of the perfect crystal, in the DFT code (152 atoms): 1,851 s on 16 vCPUs (AMD EPYC).", "HSE06 single points on r²SCAN's structures, in the DFT code (152 atoms): 761 s on 32 vCPUs (AMD EPYC).", "PBEsol search for the perfect crystal's volume, in the DFT code (4 atoms): 4 s on 8 vCPUs (AMD EPYC).", "PBEsol single points on r²SCAN's structures, in the DFT code (152 atoms): 90 s on 32 vCPUs (AMD EPYC 9755).", "PBEsol single points on r²SCAN's structures, in the DFT code (152 atoms): 305 s on 16 vCPUs (Intel Xeon).", "LDA search for the perfect crystal's volume, in the DFT code (4 atoms): 4 s on 8 vCPUs (AMD EPYC).", "LDA single points on r²SCAN's structures, in the DFT code, 2 runs (152 atoms): 134 to 208 s each on 16 vCPUs (Intel Xeon, Intel Xeon 6975P-C).", "TASK single points on r²SCAN's structures, in the DFT code, 2 runs (152 atoms): 219 to 607 s each on 16 vCPUs (Intel Xeon, Intel Xeon 6975P-C)."]}